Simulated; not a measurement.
{"formula": "Tl2SeO4", "space_group": "Pnma", "property": "phonon spectrum", "method": {"name": "harmonic phonons by finite displacements in r²SCAN", "program": "The DFT code for the forces and phonopy 4.13 for the interpolation, with our own scripts for the force constants and sums", "known_error": "In our tests of r²SCAN on insulators without moments, the highest optical frequency at Γ, without any longitudinal shift, was typically 1.3% from the measured one (91 crystals) and the entropy at 298 K 1.2% (62), with nine in ten within about 6 and 4%, but one soft polar mode was 30% too low."}, "notes": ["The force constants are from frozen waves at 8 distinct wavevectors, on a superlattice that is at least 11 Å across.", "The LO–TO splitting is from Born charges and ε∞ found by perturbation theory with r²SCAN.", "The optical frequencies at Γ are without the shift of the longitudinal modes.", "The sums over the modes are given whether or not the crystal survives to each temperature, and leave out anharmonicity and thermal expansion.", "An instability between the calculated wavevectors could be missed, as could a weak one to a uniform strain.", "The Debye temperature is that of a Debye spectrum with the same mean frequency, and can lie far from the usual one, which rests on the sound waves.", "The dispersion's lines are in the reciprocal axes of the conventional cell, and run from Γ up to the wave that doubles the primitive cell. A point with * is interpolated, which is least sure for the lowest branches, and can make a real mode imaginary. At ζ = 0 the longitudinal modes have their shift for that direction.", "Wavevectors q are in the reciprocal axes of the conventional cell.", "The vibrations are calculated without spin–orbit coupling, which can shift them with such heavy atoms.", "The remaining notes are on the crystal's structure and ground state.", "The gap in r²SCAN is typically 20 to 30% too narrow, by our tests.", "With spin–orbit coupling a gap in r²SCAN is usually too narrow, so it needn't be nearer the real one than the gap without."], "caution": "The crystal's structure or ground state is in some doubt; see the notes after the results.", "values": {"has_imaginary_modes": false, "highest_frequency_cm-1": 883, "optical_frequencies_at_gamma_cm-1": [15, 16, 17, 24, 24, 24, 27, 29, 30, 34, 35, 37, 38, 39, 41, 46, 47, 49, 53, 54, 55, 56, 57, 58, 64, 66, 68, 69, 74, 74, 78, 79, 79, 81, 82, 84, 85, 87, 88, 92, 97, 97, 108, 116, 125, 299, 304, 307, 308, 310, 311, 312, 320, 372, 373, 374, 378, 381, 381, 382, 384, 394, 400, 407, 416, 804, 806, 813, 815, 816, 818, 818, 819, 820, 825, 826, 838, 843, 848, 848, 860], "highest_longitudinal_frequency_at_gamma_cm-1": 883, "frequencies_at_zone_boundary_cm-1": {"q = (0, 0, 1/2)": [12, 12, 13, 13, 20, 20, 23, 23, 25, 25, 33, 33, 33, 33, 37, 37, 37, 37, 46, 46, 50, 50, 56, 56, 58, 58, 63, 63, 70, 70, 72, 72, 78, 78, 79, 79, 81, 81, 89, 89, 89, 89, 93, 93, 105, 105, 133, 133, 302, 302, 309, 309, 311, 311, 314, 314, 372, 372, 381, 381, 381, 381, 384, 384, 403, 403, 413, 413, 808, 808, 815, 815, 818, 818, 820, 820, 826, 826, 839, 839, 845, 845, 859, 859], "q = (0, 1/2, 1/2)": [16, 16, 22, 22, 28, 28, 29, 29, 31, 31, 32, 32, 35, 35, 37, 37, 38, 38, 49, 49, 49, 49, 49, 49, 60, 60, 60, 60, 67, 67, 70, 70, 76, 76, 82, 82, 84, 84, 86, 86, 100, 100, 103, 103, 115, 115, 119, 119, 301, 301, 303, 303, 325, 325, 327, 327, 375, 375, 382, 382, 393, 393, 394, 394, 395, 395, 401, 401, 804, 804, 813, 813, 816, 816, 817, 817, 829, 829, 844, 844, 844, 844, 860, 860], "q = (1/2, 0, 1/2)": [17, 17, 18, 18, 19, 19, 21, 21, 29, 29, 36, 36, 36, 36, 40, 40, 44, 44, 46, 46, 53, 53, 55, 55, 59, 59, 63, 63, 68, 68, 73, 73, 74, 74, 84, 84, 87, 87, 92, 92, 93, 93, 97, 97, 109, 109, 127, 127, 307, 307, 308, 308, 310, 310, 312, 312, 372, 372, 375, 375, 381, 381, 386, 386, 404, 404, 413, 413, 813, 813, 813, 813, 820, 820, 820, 820, 822, 822, 823, 823, 850, 850, 871, 871], "q = (0, 1/2, 0)": [17, 17, 26, 26, 27, 27, 29, 29, 29, 29, 33, 33, 34, 34, 37, 37, 42, 42, 44, 44, 48, 48, 50, 50, 62, 62, 64, 64, 68, 68, 70, 70, 78, 78, 80, 80, 83, 83, 84, 84, 99, 99, 100, 100, 118, 118, 119, 119, 302, 302, 303, 303, 325, 325, 326, 326, 375, 375, 382, 382, 392, 392, 393, 393, 398, 398, 399, 399, 804, 804, 815, 815, 815, 815, 816, 816, 829, 829, 843, 843, 845, 845, 860, 860], "q = (1/2, 0, 0)": [19, 19, 20, 20, 22, 22, 24, 24, 27, 27, 32, 32, 38, 38, 40, 40, 42, 42, 48, 48, 51, 51, 55, 55, 57, 57, 65, 65, 67, 67, 72, 72, 76, 76, 80, 80, 84, 84, 91, 91, 98, 98, 102, 102, 115, 115, 122, 122, 305, 305, 308, 308, 311, 311, 312, 312, 372, 372, 374, 374, 381, 381, 386, 386, 401, 401, 416, 416, 810, 810, 815, 815, 818, 818, 822, 822, 823, 823, 825, 825, 850, 850, 872, 872], "q = (1/2, 1/2, 0)": [24, 24, 24, 24, 32, 32, 32, 32, 34, 34, 34, 34, 38, 38, 38, 38, 44, 44, 44, 44, 50, 50, 50, 50, 67, 67, 67, 67, 70, 70, 70, 70, 83, 83, 83, 83, 86, 86, 86, 86, 105, 105, 105, 105, 116, 116, 116, 116, 300, 300, 300, 300, 328, 328, 328, 328, 374, 374, 374, 374, 388, 388, 388, 388, 405, 405, 405, 405, 810, 810, 810, 810, 816, 816, 816, 816, 838, 838, 838, 838, 854, 854, 854, 854], "q = (1/2, 1/2, 1/2)": [24, 24, 24, 24, 32, 32, 32, 32, 34, 34, 34, 34, 36, 36, 36, 36, 45, 45, 45, 45, 52, 52, 52, 52, 61, 61, 61, 61, 73, 73, 73, 73, 83, 83, 83, 83, 88, 88, 88, 88, 106, 106, 106, 106, 115, 115, 115, 115, 300, 300, 300, 300, 328, 328, 328, 328, 374, 374, 374, 374, 387, 387, 387, 387, 405, 405, 405, 405, 809, 809, 809, 809, 816, 816, 816, 816, 838, 838, 838, 838, 854, 854, 854, 854]}, "dispersion_cm-1": {"(ζ, 0, 0)": {"ζ = 0": [0, 0, 0, 15, 16, 17, 24, 24, 26, 27, 29, 30, 34, 35, 37, 38, 39, 41, 47, 47, 49, 53, 54, 56, 57, 58, 61, 64, 66, 68, 69, 74, 75, 78, 79, 79, 81, 84, 85, 87, 88, 92, 97, 97, 108, 116, 125, 135, 299, 304, 307, 308, 310, 311, 312, 320, 372, 373, 374, 378, 381, 381, 384, 394, 397, 400, 416, 418, 804, 806, 813, 816, 816, 818, 818, 819, 820, 825, 826, 843, 848, 848, 852, 883], "ζ = 1/4*": [12, 12, 18, 18, 19, 21, 22, 23, 28, 30, 31, 31, 33, 37, 38, 38, 40, 45, 46, 47, 49, 54, 55, 56, 56, 56, 62, 67, 68, 68, 69, 72, 75, 77, 79, 79, 83, 85, 86, 92, 95, 97, 99, 99, 109, 116, 121, 131, 302, 304, 307, 308, 309, 312, 312, 317, 372, 373, 373, 377, 381, 381, 383, 392, 397, 402, 416, 417, 807, 809, 812, 815, 816, 818, 819, 820, 821, 824, 825, 838, 848, 850, 858, 880], "ζ = 1/2": [19, 19, 20, 20, 22, 22, 24, 24, 27, 27, 32, 32, 38, 38, 40, 40, 42, 42, 48, 48, 51, 51, 55, 55, 57, 57, 65, 65, 67, 67, 72, 72, 76, 76, 80, 80, 84, 84, 91, 91, 98, 98, 102, 102, 115, 115, 122, 122, 305, 305, 308, 308, 311, 311, 312, 312, 372, 372, 374, 374, 381, 381, 386, 386, 401, 401, 416, 416, 810, 810, 815, 815, 818, 818, 822, 822, 823, 823, 825, 825, 850, 850, 872, 872]}, "(0, ζ, 0)": {"ζ = 0": [0, 0, 0, 15, 16, 17, 24, 24, 24, 27, 29, 30, 34, 35, 38, 39, 40, 41, 46, 47, 49, 53, 55, 56, 57, 58, 64, 66, 68, 69, 74, 75, 76, 78, 79, 79, 82, 84, 85, 85, 88, 92, 97, 97, 108, 116, 125, 131, 299, 304, 307, 308, 311, 311, 312, 320, 372, 374, 378, 381, 381, 382, 384, 394, 400, 407, 407, 416, 804, 806, 813, 815, 816, 818, 818, 819, 825, 826, 838, 843, 848, 848, 860, 866], "ζ = 1/4*": [16, 16, 16, 18, 20, 24, 24, 27, 28, 29, 29, 34, 34, 37, 37, 38, 39, 39, 45, 46, 47, 49, 56, 56, 59, 61, 63, 65, 67, 68, 71, 73, 74, 76, 79, 80, 82, 83, 90, 90, 94, 95, 99, 100, 112, 114, 119, 128, 300, 302, 304, 312, 318, 318, 318, 319, 372, 375, 377, 383, 387, 387, 391, 393, 397, 400, 406, 409, 804, 806, 813, 814, 816, 817, 818, 819, 827, 828, 842, 845, 846, 847, 853, 865], "ζ = 1/2": [17, 17, 26, 26, 27, 27, 29, 29, 29, 29, 33, 33, 34, 34, 37, 37, 42, 42, 44, 44, 48, 48, 50, 50, 62, 62, 64, 64, 68, 68, 70, 70, 78, 78, 80, 80, 83, 83, 84, 84, 99, 99, 100, 100, 118, 118, 119, 119, 302, 302, 303, 303, 325, 325, 326, 326, 375, 375, 382, 382, 392, 392, 393, 393, 398, 398, 399, 399, 804, 804, 815, 815, 815, 815, 816, 816, 829, 829, 843, 843, 845, 845, 860, 860]}, "(0, 0, ζ)": {"ζ = 0": [0, 0, 0, 15, 16, 17, 24, 24, 24, 27, 29, 30, 34, 35, 37, 38, 39, 41, 46, 47, 49, 53, 54, 55, 57, 58, 64, 66, 68, 69, 72, 74, 75, 78, 79, 79, 81, 82, 84, 87, 88, 92, 96, 97, 97, 116, 125, 138, 299, 304, 307, 308, 310, 311, 312, 321, 372, 373, 378, 381, 381, 382, 384, 385, 400, 407, 409, 416, 804, 813, 815, 815, 818, 818, 819, 820, 825, 826, 838, 840, 843, 848, 858, 860], "ζ = 1/4*": [7, 7, 14, 14, 16, 18, 23, 23, 24, 26, 30, 31, 35, 36, 36, 36, 39, 40, 46, 46, 50, 52, 54, 57, 57, 58, 63, 66, 69, 70, 71, 74, 77, 78, 79, 79, 80, 83, 84, 88, 90, 92, 93, 96, 99, 112, 128, 136, 300, 304, 308, 309, 310, 311, 312, 319, 372, 373, 379, 381, 381, 382, 383, 385, 401, 406, 411, 416, 805, 812, 815, 815, 818, 818, 819, 820, 825, 826, 838, 840, 844, 847, 859, 860], "ζ = 1/2": [12, 12, 13, 13, 20, 20, 23, 23, 25, 25, 33, 33, 33, 33, 37, 37, 37, 37, 46, 46, 50, 50, 56, 56, 58, 58, 63, 63, 70, 70, 72, 72, 78, 78, 79, 79, 81, 81, 89, 89, 89, 89, 93, 93, 105, 105, 133, 133, 302, 302, 309, 309, 311, 311, 314, 314, 372, 372, 381, 381, 381, 381, 384, 384, 403, 403, 413, 413, 808, 808, 815, 815, 818, 818, 820, 820, 826, 826, 839, 839, 845, 845, 859, 859]}}, "density_of_states": {"bin_width_cm-1": 50, "percent_of_modes": [26, 25, 7, 0, 0, 0, 9, 10, 4, 0, 0, 0, 0, 0, 0, 0, 16, 3]}, "mean_frequency_cm-1": 278, "mean_frequency_by_element_cm-1": {"Tl": 43, "Se": 315, "O": 385}, "debye_temperature_of_the_mean_frequency_K": 533, "widest_gap_cm-1": 386, "branch_groups": [{"branches": 48, "range_cm-1": [0, 138], "kinetic_energy_percent": {"Tl": 50, "O": 36, "Se": 14}}, {"branches": 8, "range_cm-1": [299, 328], "kinetic_energy_percent": {"O": 99}}, {"branches": 12, "range_cm-1": [371, 418], "kinetic_energy_percent": {"O": 77, "Se": 23}}, {"branches": 16, "range_cm-1": [804, 883], "kinetic_energy_percent": {"O": 84, "Se": 16}}], "zero_point_energy_meV_per_atom": 51.6, "vibrational_free_energy_meV_per_atom": {"50 K": 49, "100 K": 42, "200 K": 16, "298 K": -19, "600 K": -164, "1000 K": -411}, "vibrational_entropy_J_per_K_mol_atoms": {"50 K": 10.4, "100 K": 19.1, "200 K": 30.2, "298 K": 37.8, "600 K": 53.1, "1000 K": 65.3}, "isochoric_heat_capacity_J_per_K_mol_atoms": {"50 K": 11.0, "100 K": 14.2, "200 K": 17.9, "298 K": 20.2, "600 K": 23.3, "1000 K": 24.3}, "isochoric_specific_heat_at_298_K_J_per_g_K": 0.257, "mean_on_site_force_constant_N_per_m": {"Tl": 30, "Se": 888, "O": 225}, "rms_displacement_along_one_axis_at_298_K_Å": {"Tl": 0.204, "Se": 0.157, "O": 0.246}, "rms_displacement_along_one_axis_at_0_K_Å": {"Tl": 0.05, "Se": 0.046, "O": 0.086}, "rms_displacement_by_axis_at_298_K_Å": {"Tl": {"a": 0.187, "b": 0.211, "c": 0.213}, "Se": {"a": 0.16, "b": 0.146, "c": 0.164}, "O": {"a": 0.251, "b": 0.229, "c": 0.257}}}, "measured": ["Measured: standard entropy 56 cal/(mol K) (298 K).", "Measured: standard entropy 214.4 J/(mol K), or 30.629 J/(K·mol of atoms) (298 K, uncertainty ±22)."], "structure": {"cell": {"a": 8.008, "b": 5.874, "c": 11.257}, "sites": [["Tl", "4c", 0.0153, 0.25, 0.2226], ["Tl", "4c", 0.3252, 0.25, 0.9186], ["Se", "4c", 0.2933, 0.25, 0.5712], ["O", "4c", 0.2537, 0.25, 0.4265], ["O", "4c", 0.4953, 0.25, 0.5982], ["O", "8d", 0.2077, 0.0176, 0.6277]], "relaxed_in": "r²SCAN", "starting_structure": "a measured one from the Crystallography Open Database"}, "ground_state": {"method": "r²SCAN", "program": "dft", "energy_above_hull_meV_per_atom": 0, "magnetic_order": "none"}, "notes_on_the_results": {"notes": ["The zone's boundary is listed only where a wave doubles the cell. The softest mode there has 75% of its kinetic energy on Tl and 16% on O. O moves furthest.", "The remaining notes are on the crystal's structure and ground state.", "The ground state's band edges weren't searched for again with spin–orbit coupling, so its gap with that may be too wide."]}, "run_times": {"this_property": ["r²SCAN single point (28 atoms, 32 k-points): 41 s on 4 vCPUs (AMD EPYC).", "r²SCAN single point, 109 runs: from 13 s (28 atoms, 32 k-points) to 35 s (56 atoms, 16 k-points) on 16 vCPUs (AMD EPYC), summing to 45 min.", "r²SCAN DFPT permittivity and Born charges with their ground state (28 atoms, 16 k-points, further k-points of its own for the field's response): 21 s on 16 vCPUs (AMD EPYC).", "phonopy, phonon spectrum and thermal properties from given force constants (28 atoms): 5 s on 4 vCPUs (AMD EPYC).", "phonopy, phonon density of states from given force constants (28 atoms): 3 s on 4 vCPUs (AMD EPYC).", "phonopy, phonon dispersion from given force constants (28 atoms): 2 s on 4 vCPUs (AMD EPYC).", "Together these used 12 vCPU-hours."]}}